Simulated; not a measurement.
{"formula": "CaLa2Pd9", "space_group": "P4/mmm", "property": "optical response and colour of a metal", "method": {"name": "r²SCAN", "program": "dft", "known_error": "In our tests on 21 metals, its reflectance near 633 nm missed the measured one by 4 percentage points in the median, but by 19 to 28 in copper, TiN and AuAl₂, and in an earlier test by 38 in VN."}, "notes": ["The spectrum is that of independent particles, without local fields or spin–orbit coupling. The free electrons' damping isn't calculated, but taken as 0.1 eV. The transitions between bands are smeared by 0.1 eV, and their lifetimes, which would smooth peaks and dips, are left out.", "A reflectance is a flat surface's at normal incidence, and the colour is that of its mirror reflection in daylight. They and ε are means over polarisations. The film is free-standing and has that mean ε, and the sunlight is AM1.5G. The sphere is far smaller than the wavelength, and a value for a range is a mean over photon energy.", "r²SCAN misplaces the f levels of La, so the transitions from or to them are unreliable.", "The lowest plasmon is taken as the first energy at which ε₁ rises through zero with an ε₂ under 2, or under 5 if that zero is sharp. The strongest peak of energy loss can lie far higher."], "values": {"unscreened_plasma_energy_of_free_electrons_eV": 4.01, "polarisation_of_plasmon_and_onset": "none, as they are those of the mean ε", "lowest_plasmon_eV": 0.98, "interband_onset_eV": null, "width_of_clear_window_above_plasmon_eV": 0.0, "reflectance_percent": {"450 nm": 47, "550 nm": 47, "633 nm": 48, "650 nm": 48}, "permittivity_at_633_nm": {"ε1": 14, "ε2": 19}, "interband_ε2": {"0.5 eV": 6.4, "0.75 eV": 2.7, "1 eV": 2.1, "1.25 eV": 3.1, "1.5 eV": 8.8, "2 eV": 19, "3 eV": 16, "5 eV": 11}, "colour_CIELAB": {"L*": 75, "a*": -1, "b*": 0, "C*": 1}, "sunlight_absorbed_by_an_opaque_piece_percent": 53, "daylight_through_a_10_nm_film_percent": 22, "width_of_hyperbolic_range_eV": 0.0, "absorption_of_a_small_sphere_in_water_um2_per_um3": {"400 to 700 nm": 11, "700 to 1350 nm": 5.0}, "mean_interband_ε2_from_800_to_2500_nm": 3.9}, "structure": {"cell": {"a": 4.18, "c": 12.423}, "sites": [["Ca", "1a", 0, 0, 0], ["La", "2g", 0, 0, 0.3277], ["Pd", "1c", 0.5, 0.5, 0], ["Pd", "2e", 0, 0.5, 0.5], ["Pd", "2h", 0.5, 0.5, 0.3325], ["Pd", "4i", 0, 0.5, 0.1628]], "relaxed_in": "r²SCAN", "starting_structure": "a calculated one from the Alexandria database"}, "ground_state": {"method": "r²SCAN", "program": "dft", "energy_above_hull_meV_per_atom": 22, "magnetic_order": "none"}, "notes_on_the_results": {"notes": ["With the transitions between bands, the lowest plasmon lies at 0.98 eV, where the mean ε₁ rises through zero and ε₂, with the free electrons' part, is 3.8. With such a loss a zero counts only if its width is under a fifth of its energy, and this one's width is 0.15 eV, which depends on the assumed damping. By axis, the lowest plasmons are: 0.98 eV across c and none under 8 eV (a zero at 0.97 eV is too damped) along c.", "Up to 8 eV, the mean ε₂ of the transitions between bands has a local peak of 20 at 2.4 eV. It is already over 1 at 0.3 eV, the lowest energy that is looked at, so no onset is given. It is over 1 at the plasmon, so no clear window, in which it would stay under 1, opens there.", "Between 0.5 and 5 eV, a small sphere of it in water absorbs with its most prominent peak at 0.92 eV, where its cross-section for each volume is 24 μm² per μm³ and ε is −3.1 + 3.5i for the polarisation that absorbs most. By 5 eV that cross-section has risen further, to 50. The sphere's plasmon needs ε₁ near −3.5 and a small ε₂.", "From 4.42 eV to 4.49 eV, ε₁ is negative for one polarisation and positive for another. But to count as hyperbolic it has to be larger in size than ε₂ in both, and no such range is 0.05 eV wide. Within that stretch it comes nearest at 4.45 eV, where ε is 0.37 + 13i across c and −0.38 + 13i along c."]}, "run_times": {"this_property": ["r²SCAN single point with independent-particle optics (12 atoms, 288 k-points, 237 bands, k·p interpolation between the k-points): 2.8 min on 4 vCPUs (Intel Xeon)."]}}